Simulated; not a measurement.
{"formula": "PbO", "space_group": "Pnma", "property": "relaxed structure and formation energy", "method": {"name": "r²SCAN+rVV10", "program": "dft", "known_error": "On layered crystals in our tests, it missed measured formation enthalpies by 0.08 eV per atom and volumes by 1.9% on average. Its competing phases and elements may have used any of our builds. Put on one zero, their energies agreed within 0.13 meV per atom in nine of ten, but about one magnetic run in fifty ended in another state."}, "notes": ["A learned potential took the relaxation's first steps, and DFT finished it. No distortion of lower symmetry was looked for, except any that an order of spins or orbitals brings, so the crystal may be unstable against one.", "The values with spin–orbit coupling rest on a further run, with no atom moved. All the others leave it out. In our tests on four compounds of Pb, formation energies lay 0.12 eV per atom below measured enthalpies on average without the coupling, and 0.03 below with it.", "The hull is built from a list of measured and predicted phases of these elements, in the same method. Most of those were relaxed by a learned potential and then loosely by DFT, which in a few left the potential's cell as it was.", "Without spin–orbit coupling, which lowers free atoms of Tl, Pb, Bi and Po, the cohesive energy is too high.", "The formation energy is relative to fcc Pb and O₂ molecules.", "The gap in r²SCAN+rVV10 is typically 20 to 30% too narrow, by our tests.", "With spin–orbit coupling a gap in r²SCAN+rVV10 is usually too narrow, so it needn't be nearer the real one than the gap without."], "values": {"formation_energy_eV_per_atom": -1.236, "energy_above_hull_meV_per_atom": 35, "cohesive_energy_eV_per_atom": 4.21, "band_gap_eV": 2.05, "gap_is_direct": false, "least_direct_gap_eV": 2.29, "density_g_per_cm3": 9.87, "volume_Å3_per_atom": 18.78, "magnetic_order": "none", "formation_energy_with_spin_orbit_eV_per_atom": -1.117, "band_gap_with_spin_orbit_eV": 1.93, "least_direct_gap_with_spin_orbit_eV": 2.16, "dimensions_of_bonding": 2, "is_polar": false, "nearest_neighbours_Å": {"Pb–O": 2.22}, "neighbours": {"Pb": "5 O (1 at 2.22, 2 at 2.35 and 2 at 2.79 Å)", "O": "5 Pb (1 at 2.22, 2 at 2.35 and 2 at 2.79 Å)"}, "shortest_distances_of_other_pairs_Å": {"Pb–Pb": 3.49}, "lowest_mixture_of_other_formulas": [{"formula": "Pb5O6", "space_group": "P2_1/c", "share_of_atoms": 0.917, "formation_energy_eV_per_atom": -1.172, "structure_is_by_analogy": true}, {"formula": "Pb", "share_of_atoms": 0.083}], "energy_above_that_mixture_meV_per_atom": -162}, "measured": ["Measured on PbO (α-PbO litharge, tetragonal, P4/nmm): band gap 1.92 eV.", "Measured on PbO (phase not stated): band gap 2.8 eV.", "Measured on PbO (phase not stated): band gap 1.9 eV (298 K).", "Measured on PbO (phase not stated): cohesive energy 662 kJ/mol (heats of formation).", "Measured on PbO (phase not stated): cohesive energy 661.5 kJ/mol, or 3.428 eV per atom (298.15 K, atomisation enthalpy at 298 K).", "Measured on PbO (phase not stated): cohesive energy 661.5 kJ/mol (298.15 K, atomisation enthalpy at 298 K).", "Measured on PbO (red, tetragonal (litharge), P4/nmm): density 9.35 g/cm³ (303 K, X-ray).", "Measured on PbO (phase not stated): density 9.5 g/cm³ (given as relative density).", "Measured on PbO (phase not stated): density 9.13 g/cm³.", "Measured on PbO (phase not stated): formation enthalpy -1.12 eV/atom (298 K).", "Measured on PbO (litharge, P4/nmm): formation enthalpy -217.3 kJ/mol (298 K).", "Measured on PbO (β (yellow)): formation enthalpy -51.94 kcal/mol (298 K).", "Measured on PbO (P4/nmm): smallest direct gap 2.84 eV (300 K, optical absorption).", "Measured on PbO (P4/nmm): volume 19.64 Å³/atom (diffraction).", "Measured on PbO (P4/nmm): volume 19.83 Å³/atom (295 K, diffraction)."], "structure": {"cell": {"a": 12.053, "b": 3.495, "c": 3.567}, "sites": [["Pb", "4c", 0.1353, 0.25, 0.2416], ["O", "4c", 0.3175, 0.25, 0.1539]], "relaxed_in": "r²SCAN+rVV10", "before_relaxation": {"source": "a calculated one from the Open Quantum Materials Database", "space_group": "Pnma", "cell": {"a": 11.727, "b": 3.564, "c": 3.637}, "sites": [["Pb", "4c", 0.1327, 0.25, 0.1465], ["O", "4c", 0.3239, 0.25, 0.0545]]}}, "notes_on_the_results": {"notes": ["Through its 5 O, Pb shares edges with 8 Pb, and corners with 4 Pb (Pb–O–Pb 152°).", "The strongest bonds, judged by their lengths, form layers, and the shortest contact between those is Pb–O at 3.85 Å.", "The crystal lies 35 meV per atom above another structure of this formula, a measured one (COD 9012701) in space group P4/nmm. That structure has a formation energy of −1.271 eV per atom and 19.9 Å³ per atom, and is listed with 4 atoms in its primitive cell. On its own mesh of k-points, that structure's gap is 1.6 eV in r²SCAN+rVV10.", "No moments survive from a start with parallel spins.", "The band gap is indirect, from Γ to a point near k = (0, 0, 0.39). The least direct gap lies at a point near k = (0, 0, 0.38). Here k is in the reciprocal axes of the conventional cell."]}, "run_times": {"relaxation_and_ground_state": ["The learned potential PET-MAD, first guess at the structure, which DFT may not use (8 atoms): 12 s on 4 vCPUs (Intel Xeon).", "r²SCAN+rVV10 single point, 2 runs (8 atoms): 6 s (36 k-points) and 10 s (60 k-points, spin-polarised) on 4 vCPUs (AMD EPYC).", "r²SCAN+rVV10 relaxation (8 atoms, 60 k-points, 9 steps): 19 s on 4 vCPUs (AMD EPYC).", "r²SCAN+rVV10 relaxation (8 atoms, 256 k-points, 4 steps): 9 s on 16 vCPUs (AMD EPYC).", "r²SCAN+rVV10 single point with band energies, 3 runs (8 atoms, 80 k-points): from 8 s (bands at 17 k-points) to 14 s (bands at 99 k-points) on 4 vCPUs (AMD EPYC), summing to 32 s.", "r²SCAN+rVV10+SOC single point with band energies, 2 runs (8 atoms, 36 k-points): 7 s (bands at 16 k-points) and 12 s (with a search for the band edges over many further k-points) on 16 vCPUs (AMD EPYC).", "Together these used 13 vCPU-minutes."]}}